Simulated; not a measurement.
{"material": "amorphous Al₀.₅Si₀.₅O₁.₅N₀.₁₇ on GaN", "family": "amorphous insulators on GaN and silicon carbide", "design": {"channel": "GaN", "host": "Al", "guest": "Si", "share": 0.5, "nitrogen": 0.1}, "what": "one periodic stack of amorphous Al₀.₅Si₀.₅O₁.₅N₀.₁₇ and GaN(0001), with two interfaces", "formula": "Al24Ga120H18N128O81Si24", "method": "Quenched from the melt with the learned potential PET-MAD, and partly relaxed in r²SCAN with the channel's inner planes held. The barriers use this stack's line-up, HSE06 edges for the channel, and dielectric-dependent PBE0 edges for the vibrating glass. The channel is two mirrored halves, whose backs are capped with hydrogen and face each other across a gap.", "check_against_measurements": {"summary": "Barriers for holes were compared with 18 photoemission values from three groups, mostly of simple oxides on GaN. A change of insulator within one group's values was 0.63 eV off, against 1.03 eV for predicting no change, but among the metal oxides alone it was hardly better than predicting no change. Barriers for electrons failed the same check (1.6 eV off, no better than no change), and oxynitrides, the interface's own dipole and the other properties are unchecked.", "properties": {"barrier for holes": {"bar": "missed, with an error in a change of 0.63 eV, where 0.5 was allowed and predicting no change gives 1.03", "least_change_taken_as_resolved": "0.65 eV"}}, "failed": {"barrier for electrons": "an error in a change of 1.63 eV, against a bar of 0.50 and 1.60 for predicting no change"}}, "known_limit": "Against 12 measured cases on GaN and SiC, ten of this method's conduction edges were within about 0.8 eV, as often high as low. MgO's was about 3 eV too low, and that of an oxide of Al and Ti 1.5 eV too high. So a change in the barrier for electrons between insulators was no better than predicting none.", "caveats": ["By our own rule, a cell is partly crystallised if its cations' strongest Bragg peak is over half a perfect crystal's. Glassy ones have 0.15 to 0.4 of it, and some lie between.", "The hybrid's gaps of these glasses can miss those of real films by about 2 eV either way. Silica's is 9.9 eV against a measured 8.9 (Afanas'ev and Stesmans, 2000), and MgO's barriers on GaN are 2.3 eV for holes and 0.1 for electrons, against a measured 1.2 and 2.8 (Supardan and colleagues, 2019)."], "against_photoemission": "This very pair wasn't compared. In the check's Al₂O₃ on GaN, the insulator's conduction edge over the channel's valence edge is 0.13 eV above the median of 3 series of measurements (whose values span 0.8 eV), and the barrier for holes is within 0.1 eV of the median of 2 series of measurements (whose values span 0.8 eV). In the check's Al₀.₆₄Ti₀.₃₆O₁.₆₈ on GaN, the insulator's conduction edge over the channel's valence edge is 1.55 eV above one group's measured value, and the barrier for holes is 0.66 eV above one group's measured value. In the check's SiO₂ on GaN, the barrier for holes is within 0.1 eV of the median of 2 series of measurements (whose values span 1.2 eV). Nitrogen moves the valence edge, and this design may miss by another amount.", "quench_ps": 13.8, "partly_crystallised": false, "strongest_bragg_peak_of_the_cations": 0.22, "barriers_ev": {"electrons": 3.029, "holes": 1.309}, "r2scan_gap_at_one_k_point_ev": 1.474, "largest_force_left_ev_angstrom": 0.029, "structure_from_learned_potential": {"lattice_angstrom": [[9.567, 5.524, 0.0], [-9.567, 5.524, 0.0], [0.0, 0.0, 47.314]], "sites_fractional": [["Ga", 0.0065, 0.5034, 0.5927], ["Ga", 0.1681, 0.8318, 0.5929], ["Ga", 0.997, 0.0011, 0.5899], ["Ga", 0.1716, 0.3342, 0.591], ["Ga", 0.3371, 0.6734, 0.5951], ["Ga", 0.3319, 0.1621, 0.5902], ["Ga", 0.4945, 0.4907, 0.598], ["Ga", 0.6676, 0.84, 0.5943], ["Ga", 0.5057, 0.0075, 0.5932], ["Ga", 0.6699, 0.3402, 0.5946], ["Ga", 0.8305, 0.6637, 0.5915], ["Ga", 0.8387, 0.1714, 0.5921], ["N", 0.1714, 0.6687, 0.5793], ["N", 0.3336, 0.9974, 0.5787], ["N", 0.1662, 0.1664, 0.5776], ["N", 0.339, 0.5056, 0.5811], ["N", 0.5003, 0.8376, 0.5798], ["N", 0.4998, 0.3319, 0.5798], ["N", 0.662, 0.6637, 0.5826], ["N", 0.8309, 0.0029, 0.5775], ["N", 0.6748, 0.1765, 0.58], ["N", 0.8409, 0.5042, 0.579], ["N", 0.9985, 0.831, 0.5799], ["N", 0.0049, 0.3357, 0.5792], ["Ga", 0.1679, 0.6669, 0.5383], ["Ga", 0.3335, 0.9993, 0.5378], ["Ga", 0.1666, 0.1669, 0.537], ["Ga", 0.3354, 0.502, 0.539], ["Ga", 0.4997, 0.8339, 0.5386], ["Ga", 0.5007, 0.334, 0.5386], ["Ga", 0.6649, 0.6659, 0.5392], ["Ga", 0.8321, 0.0003, 0.5373], ["Ga", 0.6679, 0.1684, 0.5385], ["Ga", 0.8344, 0.5, 0.5379], ["Ga", 0.0002, 0.8326, 0.5379], ["Ga", 0.0003, 0.3334, 0.5379], ["N", 0.0, 0.5, 0.5246], ["N", 0.1667, 0.8333, 0.5246], ["N", 0.0, 0.0, 0.5246], ["N", 0.1667, 0.3333, 0.5246], ["N", 0.3333, 0.6667, 0.5246], ["N", 0.3333, 0.1667, 0.5246], ["N", 0.5, 0.5, 0.5246], ["N", 0.6667, 0.8333, 0.5246], ["N", 0.5, 0.0, 0.5246], ["N", 0.6667, 0.3333, 0.5246], ["N", 0.8333, 0.6667, 0.5246], ["N", 0.8333, 0.1667, 0.5246], ["Ga", 0.0, 0.5, 0.4832], ["Ga", 0.1667, 0.8333, 0.4832], ["Ga", 0.0, 0.0, 0.4832], ["Ga", 0.1667, 0.3333, 0.4832], ["Ga", 0.3333, 0.6667, 0.4832], ["Ga", 0.3333, 0.1667, 0.4832], ["Ga", 0.5, 0.5, 0.4832], ["Ga", 0.6667, 0.8333, 0.4832], ["Ga", 0.5, 0.0, 0.4832], ["Ga", 0.6667, 0.3333, 0.4832], ["Ga", 0.8333, 0.6667, 0.4832], ["Ga", 0.8333, 0.1667, 0.4832], ["N", 0.1667, 0.6667, 0.4697], ["N", 0.3333, 1.0, 0.4697], ["N", 0.1667, 0.1667, 0.4697], ["N", 0.3333, 0.5, 0.4697], ["N", 0.5, 0.8333, 0.4697], ["N", 0.5, 0.3333, 0.4697], ["N", 0.6667, 0.6667, 0.4697], ["N", 0.8333, 1.0, 0.4697], ["N", 0.6667, 0.1667, 0.4697], ["N", 0.8333, 0.5, 0.4697], ["N", 0.0, 0.8333, 0.4697], ["N", 1.0, 0.3333, 0.4697], ["Ga", 0.1667, 0.6667, 0.4283], ["Ga", 0.3333, 1.0, 0.4283], ["Ga", 0.1667, 0.1667, 0.4283], ["Ga", 0.3333, 0.5, 0.4283], ["Ga", 0.5, 0.8333, 0.4283], ["Ga", 0.5, 0.3333, 0.4283], ["Ga", 0.6667, 0.6667, 0.4283], ["Ga", 0.8333, 1.0, 0.4283], ["Ga", 0.6667, 0.1667, 0.4283], ["Ga", 0.8333, 0.5, 0.4283], ["Ga", 0.0, 0.8333, 0.4283], ["Ga", 1.0, 0.3333, 0.4283], ["N", 0.0, 0.5, 0.4148], ["N", 0.1667, 0.8333, 0.4148], ["N", 0.0, 0.0, 0.4148], ["N", 0.1667, 0.3333, 0.4148], ["N", 0.3333, 0.6667, 0.4148], ["N", 0.3333, 0.1667, 0.4148], ["N", 0.5, 0.5, 0.4148], ["N", 0.6667, 0.8333, 0.4148], ["N", 0.5, 0.0, 0.4148], ["N", 0.6667, 0.3333, 0.4148], ["N", 0.8333, 0.6667, 0.4148], ["N", 0.8333, 0.1667, 0.4148], ["Ga", 0.0, 0.5, 0.3734], ["Ga", 0.1667, 0.8333, 0.3734], ["Ga", 0.0, 0.0, 0.3734], ["Ga", 0.1667, 0.3333, 0.3734], ["Ga", 0.3333, 0.6667, 0.3734], ["Ga", 0.3333, 0.1667, 0.3734], ["Ga", 0.5, 0.5, 0.3734], ["Ga", 0.6667, 0.8333, 0.3734], ["Ga", 0.5, 0.0, 0.3734], ["Ga", 0.6667, 0.3333, 0.3734], ["Ga", 0.8333, 0.6667, 0.3734], ["Ga", 0.8333, 0.1667, 0.3734], ["N", 0.1667, 0.6667, 0.3599], ["N", 0.3333, 1.0, 0.3599], ["N", 0.1667, 0.1667, 0.3599], ["N", 0.3333, 0.5, 0.3599], ["N", 0.5, 0.8333, 0.3599], ["N", 0.5, 0.3333, 0.3599], ["N", 0.6667, 0.6667, 0.3599], ["N", 0.8333, 1.0, 0.3599], ["N", 0.6667, 0.1667, 0.3599], ["N", 0.8333, 0.5, 0.3599], ["N", 0.0, 0.8333, 0.3599], ["N", 1.0, 0.3333, 0.3599], ["H", 0.3333, 1.0, 0.3384], ["H", 0.1667, 0.1667, 0.3384], ["H", 0.3333, 0.5, 0.3384], ["H", 0.5, 0.8333, 0.3384], ["H", 0.6667, 0.6667, 0.3384], ["H", 0.6667, 0.1667, 0.3384], ["H", 0.8333, 0.5, 0.3384], ["H", 0.0, 0.8333, 0.3384], ["H", 1.0, 0.3333, 0.3384], ["Ga", 0.9993, 0.4953, 0.0017], ["Ga", 0.1747, 0.835, 0.0021], ["Ga", 0.0073, 0.0043, 0.9968], ["Ga", 0.1681, 0.333, 0.0004], ["Ga", 0.3321, 0.6781, 0.9993], ["Ga", 0.3232, 0.1556, 0.0013], ["Ga", 0.4993, 0.5031, 0.9994], ["Ga", 0.6708, 0.8357, 0.9998], ["Ga", 0.5052, 0.003, 0.002], ["Ga", 0.6638, 0.3325, 0.0063], ["Ga", 0.8331, 0.6674, 0.9943], ["Ga", 0.8393, 0.1688, 0.0011], ["N", 0.1602, 0.6636, 0.0153], ["N", 0.3373, 0.9975, 0.0155], ["N", 0.1641, 0.1689, 0.0154], ["N", 0.332, 0.507, 0.0121], ["N", 0.5041, 0.8349, 0.0139], ["N", 0.4937, 0.3279, 0.013], ["N", 0.6717, 0.6686, 0.0126], ["N", 0.8381, 0.0007, 0.0134], ["N", 0.6719, 0.1697, 0.0143], ["N", 0.8323, 0.501, 0.0123], ["N", 0.0017, 0.8325, 0.0103], ["N", 0.0023, 0.3334, 0.015], ["Ga", 0.1664, 0.6663, 0.0558], ["Ga", 0.3335, 0.9996, 0.056], ["Ga", 0.1649, 0.1665, 0.0554], ["Ga", 0.3327, 0.501, 0.054], ["Ga", 0.5007, 0.8326, 0.0549], ["Ga", 0.4974, 0.3327, 0.0553], ["Ga", 0.6681, 0.6675, 0.0539], ["Ga", 0.8346, 0.9997, 0.0544], ["Ga", 0.6677, 0.1658, 0.0559], ["Ga", 0.8351, 0.5026, 0.0549], ["Ga", 0.9993, 0.8334, 0.0535], ["Ga", 0.0008, 0.333, 0.0555], ["N", 0.0, 0.5, 0.0684], ["N", 0.1667, 0.8333, 0.0684], ["N", 0.0, 0.0, 0.0684], ["N", 0.1667, 0.3333, 0.0684], ["N", 0.3333, 0.6667, 0.0684], ["N", 0.3333, 0.1667, 0.0684], ["N", 0.5, 0.5, 0.0684], ["N", 0.6667, 0.8333, 0.0684], ["N", 0.5, 0.0, 0.0684], ["N", 0.6667, 0.3333, 0.0684], ["N", 0.8333, 0.6667, 0.0684], ["N", 0.8333, 0.1667, 0.0684], ["Ga", 0.0, 0.5, 0.1098], ["Ga", 0.1667, 0.8333, 0.1098], ["Ga", 0.0, 0.0, 0.1098], ["Ga", 0.1667, 0.3333, 0.1098], ["Ga", 0.3333, 0.6667, 0.1098], ["Ga", 0.3333, 0.1667, 0.1098], ["Ga", 0.5, 0.5, 0.1098], ["Ga", 0.6667, 0.8333, 0.1098], ["Ga", 0.5, 0.0, 0.1098], ["Ga", 0.6667, 0.3333, 0.1098], ["Ga", 0.8333, 0.6667, 0.1098], ["Ga", 0.8333, 0.1667, 0.1098], ["N", 0.1667, 0.6667, 0.1233], ["N", 0.3333, 1.0, 0.1233], ["N", 0.1667, 0.1667, 0.1233], ["N", 0.3333, 0.5, 0.1233], ["N", 0.5, 0.8333, 0.1233], ["N", 0.5, 0.3333, 0.1233], ["N", 0.6667, 0.6667, 0.1233], ["N", 0.8333, 1.0, 0.1233], ["N", 0.6667, 0.1667, 0.1233], ["N", 0.8333, 0.5, 0.1233], ["N", 0.0, 0.8333, 0.1233], ["N", 1.0, 0.3333, 0.1233], ["Ga", 0.1667, 0.6667, 0.1647], ["Ga", 0.3333, 1.0, 0.1647], ["Ga", 0.1667, 0.1667, 0.1647], ["Ga", 0.3333, 0.5, 0.1647], ["Ga", 0.5, 0.8333, 0.1647], ["Ga", 0.5, 0.3333, 0.1647], ["Ga", 0.6667, 0.6667, 0.1647], ["Ga", 0.8333, 1.0, 0.1647], ["Ga", 0.6667, 0.1667, 0.1647], ["Ga", 0.8333, 0.5, 0.1647], ["Ga", 0.0, 0.8333, 0.1647], ["Ga", 1.0, 0.3333, 0.1647], ["N", 0.0, 0.5, 0.1782], ["N", 0.1667, 0.8333, 0.1782], ["N", 0.0, 0.0, 0.1782], ["N", 0.1667, 0.3333, 0.1782], ["N", 0.3333, 0.6667, 0.1782], ["N", 0.3333, 0.1667, 0.1782], ["N", 0.5, 0.5, 0.1782], ["N", 0.6667, 0.8333, 0.1782], ["N", 0.5, 0.0, 0.1782], ["N", 0.6667, 0.3333, 0.1782], ["N", 0.8333, 0.6667, 0.1782], ["N", 0.8333, 0.1667, 0.1782], ["Ga", 0.0, 0.5, 0.2196], ["Ga", 0.1667, 0.8333, 0.2196], ["Ga", 0.0, 0.0, 0.2196], ["Ga", 0.1667, 0.3333, 0.2196], ["Ga", 0.3333, 0.6667, 0.2196], ["Ga", 0.3333, 0.1667, 0.2196], ["Ga", 0.5, 0.5, 0.2196], ["Ga", 0.6667, 0.8333, 0.2196], ["Ga", 0.5, 0.0, 0.2196], ["Ga", 0.6667, 0.3333, 0.2196], ["Ga", 0.8333, 0.6667, 0.2196], ["Ga", 0.8333, 0.1667, 0.2196], ["N", 0.1667, 0.6667, 0.2331], ["N", 0.3333, 1.0, 0.2331], ["N", 0.1667, 0.1667, 0.2331], ["N", 0.3333, 0.5, 0.2331], ["N", 0.5, 0.8333, 0.2331], ["N", 0.5, 0.3333, 0.2331], ["N", 0.6667, 0.6667, 0.2331], ["N", 0.8333, 1.0, 0.2331], ["N", 0.6667, 0.1667, 0.2331], ["N", 0.8333, 0.5, 0.2331], ["N", 0.0, 0.8333, 0.2331], ["N", 1.0, 0.3333, 0.2331], ["H", 0.3333, 1.0, 0.2547], ["H", 0.1667, 0.1667, 0.2547], ["H", 0.3333, 0.5, 0.2547], ["H", 0.5, 0.8333, 0.2547], ["H", 0.6667, 0.6667, 0.2547], ["H", 0.6667, 0.1667, 0.2547], ["H", 0.8333, 0.5, 0.2547], ["H", 0.0, 0.8333, 0.2547], ["H", 1.0, 0.3333, 0.2547], ["Al", 0.5359, 0.361, 0.8438], ["Si", 0.8368, 0.0125, 0.6418], ["O", 0.2266, 0.179, 0.9151], ["O", 0.5857, 0.8976, 0.7594], ["O", 0.6153, 0.1996, 0.6786], ["O", 0.2235, 0.0659, 0.9701], ["Al", 0.9009, 0.3291, 0.7387], ["Al", 0.0195, 0.3272, 0.9442], ["O", 0.8655, 0.987, 0.6748], ["Al", 0.376, 0.3134, 0.902], ["Al", 0.8686, 0.8158, 0.6725], ["O", 0.8265, 0.573, 0.9039], ["Si", 0.8597, 0.1433, 0.825], ["Al", 0.0466, 0.3495, 0.6489], ["O", 0.0478, 0.5008, 0.6304], ["O", 0.4649, 0.4134, 0.7788], ["N", 0.8213, 0.6427, 0.9548], ["O", 0.8865, 0.1823, 0.6333], ["O", 0.119, 0.5441, 0.8078], ["Si", 0.8531, 0.5257, 0.873], ["O", 0.3165, 0.7479, 0.7747], ["O", 0.7645, 0.6705, 0.649], ["Si", 0.3921, 0.2448, 0.7937], ["Si", 0.6489, 0.4982, 0.6511], ["Al", 0.9189, 0.617, 0.765], ["O", 0.0751, 0.4011, 0.7296], ["O", 0.844, 0.1616, 0.8595], ["O", 0.24, 0.2078, 0.6748], ["Al", 0.5916, 0.2856, 0.893], ["N", 0.4732, 0.4348, 0.6386], ["Si", 0.24, 0.4883, 0.8899], ["Si", 0.1685, 0.8441, 0.9064], ["N", 0.7394, 0.0029, 0.8037], ["Si", 0.7412, 0.8461, 0.7948], ["Si", 0.2779, 0.655, 0.8038], ["O", 0.0926, 0.9352, 0.8184], ["O", 0.0794, 0.6836, 0.9234], ["O", 0.6858, 0.8752, 0.9614], ["O", 0.284, 0.1442, 0.6286], ["Al", 0.1535, 0.1397, 0.9473], ["O", 0.9403, 0.2411, 0.9124], ["Si", 0.1463, 0.4067, 0.7004], ["O", 0.9349, 0.6629, 0.8547], ["O", 0.9991, 0.1274, 0.8242], ["N", 0.6734, 0.8907, 0.6321], ["O", 0.8122, 0.3586, 0.7118], ["Al", 0.1598, 0.6084, 0.9433], ["Al", 0.5157, 0.7948, 0.6551], ["O", 0.1127, 0.3698, 0.8708], ["O", 0.7391, 0.9682, 0.9113], ["Si", 0.0987, 0.0786, 0.8098], ["O", 0.9201, 0.4264, 0.8776], ["Al", 0.9471, 0.4569, 0.8014], ["O", 0.0436, 0.2562, 0.6829], ["Si", 0.6894, 0.0549, 0.7722], ["O", 0.5056, 0.0264, 0.964], ["Al", 0.2025, 0.9806, 0.6511], ["O", 0.3245, 0.7679, 0.8291], ["O", 0.504, 0.4996, 0.9624], ["Si", 0.949, 0.2943, 0.8801], ["O", 0.3481, 0.5558, 0.8041], ["O", 0.2269, 0.8353, 0.8758], ["O", 0.1881, 0.3291, 0.6314], ["O", 0.6015, 0.1332, 0.7697], ["O", 0.1433, 0.4983, 0.6736], ["Si", 0.8306, 0.7598, 0.7401], ["O", 0.9973, 0.7951, 0.7506], ["O", 0.5272, 0.5032, 0.8315], ["O", 0.6584, 0.4524, 0.6832], ["O", 0.9734, 0.0179, 0.9565], ["Al", 0.0598, 0.0963, 0.6869], ["O", 0.6932, 0.4093, 0.8634], ["N", 0.5511, 0.2936, 0.7295], ["O", 0.5147, 0.9284, 0.6744], ["Al", 0.1335, 0.9957, 0.7476], ["O", 0.8699, 0.284, 0.812], ["Si", 0.925, 0.6928, 0.9265], ["O", 0.5012, 0.9101, 0.8677], ["O", 0.1974, 0.7514, 0.6849], ["O", 0.6274, 0.6676, 0.9157], ["Al", 0.615, 0.8027, 0.9274], ["O", 0.3516, 0.0246, 0.672], ["Al", 0.6305, 0.5421, 0.9367], ["Si", 0.6599, 0.3253, 0.7013], ["Al", 0.8282, 0.033, 0.9441], ["Al", 0.1821, 0.6606, 0.6539], ["O", 0.3935, 0.6975, 0.726], ["Al", 0.2903, 0.906, 0.7022], ["Si", 0.3084, 0.2915, 0.6461], ["O", 0.3627, 0.4557, 0.8925], ["O", 0.8238, 0.8103, 0.818], ["Si", 0.4454, 0.6035, 0.7087], ["O", 0.4108, 0.94, 0.7322], ["O", 0.5502, 0.3738, 0.9189], ["O", 0.3484, 0.7059, 0.6347], ["O", 0.3069, 0.4486, 0.7048], ["O", 0.5132, 0.6761, 0.6792], ["O", 0.2968, 0.645, 0.8784], ["O", 0.1449, 0.2921, 0.9616], ["Al", 0.9491, 0.7615, 0.8246], ["O", 0.9256, 0.6191, 0.8017], ["O", 0.2999, 0.9349, 0.9266], ["Si", 0.4272, 0.8164, 0.7487], ["O", 0.1717, 0.4867, 0.9217], ["O", 0.0638, 0.071, 0.7743], ["O", 0.6351, 0.1643, 0.9005], ["O", 0.024, 0.8508, 0.9114], ["O", 0.7108, 0.4311, 0.6287], ["O", 0.4401, 0.257, 0.8728], ["Si", 0.4003, 0.8953, 0.9453], ["Si", 0.4874, 0.5472, 0.8027], ["N", 0.2948, 0.7469, 0.9644], ["O", 0.3362, 0.1247, 0.7693], ["Si", 0.9264, 0.0516, 0.752], ["O", 0.5992, 0.696, 0.7899], ["O", 0.9585, 0.9886, 0.6273], ["O", 0.7568, 0.5952, 0.7526], ["O", 0.5214, 0.0798, 0.6285], ["O", 0.2549, 0.2147, 0.8115], ["O", 0.8253, 0.7639, 0.7071], ["O", 0.1661, 0.8251, 0.6318], ["O", 0.5469, 0.5796, 0.7289], ["O", 0.0277, 0.0599, 0.7252], ["O", 0.025, 0.4746, 0.9631], ["Si", 0.5094, 0.0603, 0.6621], ["Al", 0.467, 0.1205, 0.7466], ["O", 0.2395, 0.006, 0.7215], ["Si", 0.3423, 0.7924, 0.8629], ["N", 0.8476, 0.1478, 0.7532], ["Al", 0.6111, 0.002, 0.8953], ["O", 0.8583, 0.1863, 0.9623], ["O", 0.5121, 0.2591, 0.8141], ["N", 0.8141, 0.8781, 0.7603], ["Al", 0.5715, 0.4543, 0.7444], ["O", 0.0571, 0.9344, 0.6732], ["O", 0.9135, 0.4554, 0.7643], ["O", 0.4873, 0.8578, 0.9221]]}, "structure_after_r2scan": {"lattice_angstrom": [[9.567, 5.524, 0.0], [-9.567, 5.524, 0.0], [0.0, 0.0, 47.314]], "sites_fractional": [["Ga", 0.0039, 0.5012, 0.5924], ["Ga", 0.1657, 0.8296, 0.5927], ["Ga", 0.9951, 0.9997, 0.5899], ["Ga", 0.1693, 0.3324, 0.5911], ["Ga", 0.3344, 0.6715, 0.5951], ["Ga", 0.3301, 0.1597, 0.5904], ["Ga", 0.4916, 0.4875, 0.5978], ["Ga", 0.6648, 0.8376, 0.594], ["Ga", 0.5033, 0.0054, 0.5935], ["Ga", 0.6676, 0.3383, 0.5943], ["Ga", 0.8283, 0.6621, 0.5923], ["Ga", 0.8364, 0.1689, 0.5922], ["N", 0.1692, 0.6667, 0.5791], ["N", 0.3318, 0.9956, 0.5787], ["N", 0.1648, 0.1652, 0.5777], ["N", 0.3365, 0.5036, 0.5811], ["N", 0.4976, 0.8357, 0.5797], ["N", 0.4974, 0.3296, 0.5796], ["N", 0.6597, 0.6612, 0.5824], ["N", 0.829, 0.0012, 0.5774], ["N", 0.6724, 0.1741, 0.5801], ["N", 0.8386, 0.5029, 0.579], ["N", 0.9962, 0.8296, 0.5799], ["N", 0.0027, 0.3333, 0.5791], ["Ga", 0.1678, 0.6668, 0.5383], ["Ga", 0.3334, 0.9991, 0.5379], ["Ga", 0.1665, 0.1668, 0.5372], ["Ga", 0.3351, 0.5018, 0.5391], ["Ga", 0.4992, 0.8337, 0.5387], ["Ga", 0.5003, 0.3337, 0.5386], ["Ga", 0.6648, 0.6656, 0.5394], ["Ga", 0.832, 0.0002, 0.5373], ["Ga", 0.6676, 0.168, 0.5386], ["Ga", 0.8343, 0.5003, 0.538], ["Ga", 0.9996, 0.8323, 0.5381], ["Ga", 0.0001, 0.3331, 0.5379], ["N", 0.0, 0.5, 0.5246], ["N", 0.1667, 0.8333, 0.5246], ["N", 0.0, 0.0, 0.5246], ["N", 0.1667, 0.3333, 0.5246], ["N", 0.3333, 0.6667, 0.5246], ["N", 0.3333, 0.1667, 0.5246], ["N", 0.5, 0.5, 0.5246], ["N", 0.6667, 0.8333, 0.5246], ["N", 0.5, 0.0, 0.5246], ["N", 0.6667, 0.3333, 0.5246], ["N", 0.8333, 0.6667, 0.5246], ["N", 0.8333, 0.1667, 0.5246], ["Ga", 0.0, 0.5, 0.4832], ["Ga", 0.1667, 0.8333, 0.4832], ["Ga", 0.0, 0.0, 0.4832], ["Ga", 0.1667, 0.3333, 0.4832], ["Ga", 0.3333, 0.6667, 0.4832], ["Ga", 0.3333, 0.1667, 0.4832], ["Ga", 0.5, 0.5, 0.4832], ["Ga", 0.6667, 0.8333, 0.4832], ["Ga", 0.5, 0.0, 0.4832], ["Ga", 0.6667, 0.3333, 0.4832], ["Ga", 0.8333, 0.6667, 0.4832], ["Ga", 0.8333, 0.1667, 0.4832], ["N", 0.1667, 0.6667, 0.4697], ["N", 0.3333, 1.0, 0.4697], ["N", 0.1667, 0.1667, 0.4697], ["N", 0.3333, 0.5, 0.4697], ["N", 0.5, 0.8333, 0.4697], ["N", 0.5, 0.3333, 0.4697], ["N", 0.6667, 0.6667, 0.4697], ["N", 0.8333, 1.0, 0.4697], ["N", 0.6667, 0.1667, 0.4697], ["N", 0.8333, 0.5, 0.4697], ["N", 0.0, 0.8333, 0.4697], ["N", 1.0, 0.3333, 0.4697], ["Ga", 0.1667, 0.6667, 0.4283], ["Ga", 0.3333, 1.0, 0.4283], ["Ga", 0.1667, 0.1667, 0.4283], ["Ga", 0.3333, 0.5, 0.4283], ["Ga", 0.5, 0.8333, 0.4283], ["Ga", 0.5, 0.3333, 0.4283], ["Ga", 0.6667, 0.6667, 0.4283], ["Ga", 0.8333, 1.0, 0.4283], ["Ga", 0.6667, 0.1667, 0.4283], ["Ga", 0.8333, 0.5, 0.4283], ["Ga", 0.0, 0.8333, 0.4283], ["Ga", 1.0, 0.3333, 0.4283], ["N", 0.0, 0.5, 0.4148], ["N", 0.1667, 0.8333, 0.4148], ["N", 0.0, 0.0, 0.4148], ["N", 0.1667, 0.3333, 0.4148], ["N", 0.3333, 0.6667, 0.4148], ["N", 0.3333, 0.1667, 0.4148], ["N", 0.5, 0.5, 0.4148], ["N", 0.6667, 0.8333, 0.4148], ["N", 0.5, 0.0, 0.4148], ["N", 0.6667, 0.3333, 0.4148], ["N", 0.8333, 0.6667, 0.4148], ["N", 0.8333, 0.1667, 0.4148], ["Ga", 0.0, 0.5, 0.3734], ["Ga", 0.1667, 0.8333, 0.3734], ["Ga", 0.0, 0.0, 0.3734], ["Ga", 0.1667, 0.3333, 0.3734], ["Ga", 0.3333, 0.6667, 0.3734], ["Ga", 0.3333, 0.1667, 0.3734], ["Ga", 0.5, 0.5, 0.3734], ["Ga", 0.6667, 0.8333, 0.3734], ["Ga", 0.5, 0.0, 0.3734], ["Ga", 0.6667, 0.3333, 0.3734], ["Ga", 0.8333, 0.6667, 0.3734], ["Ga", 0.8333, 0.1667, 0.3734], ["N", 0.1667, 0.6667, 0.3599], ["N", 0.3333, 1.0, 0.3599], ["N", 0.1667, 0.1667, 0.3599], ["N", 0.3333, 0.5, 0.3599], ["N", 0.5, 0.8333, 0.3599], ["N", 0.5, 0.3333, 0.3599], ["N", 0.6667, 0.6667, 0.3599], ["N", 0.8333, 1.0, 0.3599], ["N", 0.6667, 0.1667, 0.3599], ["N", 0.8333, 0.5, 0.3599], ["N", 0.0, 0.8333, 0.3599], ["N", 1.0, 0.3333, 0.3599], ["H", 0.3333, 1.0, 0.3384], ["H", 0.1667, 0.1667, 0.3384], ["H", 0.3333, 0.5, 0.3384], ["H", 0.5, 0.8333, 0.3384], ["H", 0.6667, 0.6667, 0.3384], ["H", 0.6667, 0.1667, 0.3384], ["H", 0.8333, 0.5, 0.3384], ["H", 0.0, 0.8333, 0.3384], ["H", 1.0, 0.3333, 0.3384], ["Ga", 0.9989, 0.4948, 0.0018], ["Ga", 0.1785, 0.8312, 0.9997], ["Ga", 0.0053, 0.0033, 0.9969], ["Ga", 0.1677, 0.3327, 0.0004], ["Ga", 0.3301, 0.6782, 0.9998], ["Ga", 0.3245, 0.1565, 0.0009], ["Ga", 0.5002, 0.5045, 0.9992], ["Ga", 0.6705, 0.8356, 0.9998], ["Ga", 0.5044, 0.0042, 0.0015], ["Ga", 0.6643, 0.3332, 0.0061], ["Ga", 0.8339, 0.6681, 0.9938], ["Ga", 0.839, 0.1687, 0.001], ["N", 0.1594, 0.6614, 0.0158], ["N", 0.3358, 0.9967, 0.0151], ["N", 0.1637, 0.1677, 0.0151], ["N", 0.3321, 0.5071, 0.012], ["N", 0.5035, 0.8355, 0.0136], ["N", 0.4945, 0.3295, 0.0129], ["N", 0.6729, 0.6695, 0.0126], ["N", 0.8376, 0.0007, 0.0135], ["N", 0.6718, 0.1698, 0.0141], ["N", 0.8327, 0.5018, 0.0123], ["N", 0.0052, 0.8332, 0.0095], ["N", 0.002, 0.3328, 0.015], ["Ga", 0.1662, 0.6664, 0.0559], ["Ga", 0.3329, 0.9991, 0.0555], ["Ga", 0.1649, 0.1663, 0.0551], ["Ga", 0.3326, 0.5011, 0.054], ["Ga", 0.5006, 0.8329, 0.0547], ["Ga", 0.4973, 0.3327, 0.0551], ["Ga", 0.6686, 0.6677, 0.0538], ["Ga", 0.8346, 0.9997, 0.0544], ["Ga", 0.6675, 0.1658, 0.0557], ["Ga", 0.8351, 0.5029, 0.0547], ["Ga", 0.0005, 0.8335, 0.0528], ["Ga", 0.0009, 0.3331, 0.0554], ["N", 0.0, 0.5, 0.0684], ["N", 0.1667, 0.8333, 0.0684], ["N", 0.0, 0.0, 0.0684], ["N", 0.1667, 0.3333, 0.0684], ["N", 0.3333, 0.6667, 0.0684], ["N", 0.3333, 0.1667, 0.0684], ["N", 0.5, 0.5, 0.0684], ["N", 0.6667, 0.8333, 0.0684], ["N", 0.5, 0.0, 0.0684], ["N", 0.6667, 0.3333, 0.0684], ["N", 0.8333, 0.6667, 0.0684], ["N", 0.8333, 0.1667, 0.0684], ["Ga", 0.0, 0.5, 0.1098], ["Ga", 0.1667, 0.8333, 0.1098], ["Ga", 0.0, 0.0, 0.1098], ["Ga", 0.1667, 0.3333, 0.1098], ["Ga", 0.3333, 0.6667, 0.1098], ["Ga", 0.3333, 0.1667, 0.1098], ["Ga", 0.5, 0.5, 0.1098], ["Ga", 0.6667, 0.8333, 0.1098], ["Ga", 0.5, 0.0, 0.1098], ["Ga", 0.6667, 0.3333, 0.1098], ["Ga", 0.8333, 0.6667, 0.1098], ["Ga", 0.8333, 0.1667, 0.1098], ["N", 0.1667, 0.6667, 0.1233], ["N", 0.3333, 1.0, 0.1233], ["N", 0.1667, 0.1667, 0.1233], ["N", 0.3333, 0.5, 0.1233], ["N", 0.5, 0.8333, 0.1233], ["N", 0.5, 0.3333, 0.1233], ["N", 0.6667, 0.6667, 0.1233], ["N", 0.8333, 1.0, 0.1233], ["N", 0.6667, 0.1667, 0.1233], ["N", 0.8333, 0.5, 0.1233], ["N", 0.0, 0.8333, 0.1233], ["N", 1.0, 0.3333, 0.1233], ["Ga", 0.1667, 0.6667, 0.1647], ["Ga", 0.3333, 1.0, 0.1647], ["Ga", 0.1667, 0.1667, 0.1647], ["Ga", 0.3333, 0.5, 0.1647], ["Ga", 0.5, 0.8333, 0.1647], ["Ga", 0.5, 0.3333, 0.1647], ["Ga", 0.6667, 0.6667, 0.1647], ["Ga", 0.8333, 1.0, 0.1647], ["Ga", 0.6667, 0.1667, 0.1647], ["Ga", 0.8333, 0.5, 0.1647], ["Ga", 0.0, 0.8333, 0.1647], ["Ga", 1.0, 0.3333, 0.1647], ["N", 0.0, 0.5, 0.1782], ["N", 0.1667, 0.8333, 0.1782], ["N", 0.0, 0.0, 0.1782], ["N", 0.1667, 0.3333, 0.1782], ["N", 0.3333, 0.6667, 0.1782], ["N", 0.3333, 0.1667, 0.1782], ["N", 0.5, 0.5, 0.1782], ["N", 0.6667, 0.8333, 0.1782], ["N", 0.5, 0.0, 0.1782], ["N", 0.6667, 0.3333, 0.1782], ["N", 0.8333, 0.6667, 0.1782], ["N", 0.8333, 0.1667, 0.1782], ["Ga", 0.0, 0.5, 0.2196], ["Ga", 0.1667, 0.8333, 0.2196], ["Ga", 0.0, 0.0, 0.2196], ["Ga", 0.1667, 0.3333, 0.2196], ["Ga", 0.3333, 0.6667, 0.2196], ["Ga", 0.3333, 0.1667, 0.2196], ["Ga", 0.5, 0.5, 0.2196], ["Ga", 0.6667, 0.8333, 0.2196], ["Ga", 0.5, 0.0, 0.2196], ["Ga", 0.6667, 0.3333, 0.2196], ["Ga", 0.8333, 0.6667, 0.2196], ["Ga", 0.8333, 0.1667, 0.2196], ["N", 0.1667, 0.6667, 0.2331], ["N", 0.3333, 1.0, 0.2331], ["N", 0.1667, 0.1667, 0.2331], ["N", 0.3333, 0.5, 0.2331], ["N", 0.5, 0.8333, 0.2331], ["N", 0.5, 0.3333, 0.2331], ["N", 0.6667, 0.6667, 0.2331], ["N", 0.8333, 1.0, 0.2331], ["N", 0.6667, 0.1667, 0.2331], ["N", 0.8333, 0.5, 0.2331], ["N", 0.0, 0.8333, 0.2331], ["N", 1.0, 0.3333, 0.2331], ["H", 0.3333, 1.0, 0.2547], ["H", 0.1667, 0.1667, 0.2547], ["H", 0.3333, 0.5, 0.2547], ["H", 0.5, 0.8333, 0.2547], ["H", 0.6667, 0.6667, 0.2547], ["H", 0.6667, 0.1667, 0.2547], ["H", 0.8333, 0.5, 0.2547], ["H", 0.0, 0.8333, 0.2547], ["H", 1.0, 0.3333, 0.2547], ["Al", 0.5303, 0.356, 0.8431], ["Si", 0.8313, 0.0087, 0.6418], ["O", 0.2186, 0.1862, 0.9139], ["O", 0.5815, 0.8943, 0.7581], ["O", 0.6062, 0.1938, 0.6788], ["O", 0.2387, 0.0821, 0.968], ["Al", 0.8964, 0.3271, 0.7382], ["Al", 0.0187, 0.33, 0.9439], ["O", 0.8594, 0.9816, 0.6745], ["Al", 0.3707, 0.3172, 0.9008], ["Al", 0.8623, 0.8102, 0.6725], ["O", 0.8216, 0.5693, 0.9035], ["Si", 0.8523, 0.1418, 0.8244], ["Al", 0.0413, 0.3451, 0.6488], ["O", 0.0442, 0.4967, 0.63], ["O", 0.4583, 0.409, 0.7785], ["N", 0.8206, 0.6432, 0.9543], ["O", 0.8814, 0.179, 0.6332], ["O", 0.115, 0.5475, 0.8082], ["Si", 0.8471, 0.5235, 0.8722], ["O", 0.3143, 0.7407, 0.774], ["O", 0.7611, 0.6663, 0.6484], ["Si", 0.384, 0.2409, 0.7934], ["Si", 0.6441, 0.4932, 0.6509], ["Al", 0.9133, 0.6146, 0.7646], ["O", 0.0711, 0.3951, 0.7295], ["O", 0.8394, 0.163, 0.8592], ["O", 0.2343, 0.2018, 0.6749], ["Al", 0.5847, 0.2855, 0.8931], ["N", 0.4681, 0.4283, 0.6383], ["Si", 0.237, 0.4915, 0.8896], ["Si", 0.1639, 0.8441, 0.9048], ["N", 0.7318, 0.001, 0.8031], ["Si", 0.7329, 0.8434, 0.7941], ["Si", 0.2751, 0.6518, 0.8036], ["O", 0.0842, 0.933, 0.818], ["O", 0.0767, 0.6842, 0.9222], ["O", 0.6878, 0.8769, 0.9615], ["O", 0.2775, 0.1381, 0.6286], ["Al", 0.1558, 0.1463, 0.9469], ["O", 0.9371, 0.2452, 0.9122], ["Si", 0.1404, 0.4016, 0.7001], ["O", 0.9253, 0.6618, 0.8542], ["O", 0.9914, 0.1256, 0.8241], ["N", 0.6682, 0.8876, 0.6318], ["O", 0.807, 0.3551, 0.7113], ["Al", 0.1555, 0.6113, 0.9431], ["Al", 0.5112, 0.7912, 0.6549], ["O", 0.1106, 0.3705, 0.8708], ["O", 0.7336, 0.9707, 0.9119], ["Si", 0.0908, 0.077, 0.8097], ["O", 0.9182, 0.4278, 0.8767], ["Al", 0.9442, 0.4568, 0.8008], ["O", 0.0385, 0.2511, 0.6824], ["Si", 0.6818, 0.0517, 0.7713], ["O", 0.501, 0.029, 0.9637], ["Al", 0.1958, 0.9738, 0.6511], ["O", 0.3284, 0.7687, 0.8284], ["O", 0.5059, 0.5106, 0.9622], ["Si", 0.946, 0.2953, 0.8795], ["O", 0.3403, 0.5482, 0.8045], ["O", 0.2221, 0.8372, 0.8741], ["O", 0.1834, 0.3246, 0.6314], ["O", 0.59, 0.1259, 0.7689], ["O", 0.1338, 0.4931, 0.6737], ["Si", 0.8263, 0.758, 0.74], ["O", 0.9925, 0.7935, 0.7507], ["O", 0.5249, 0.4997, 0.8308], ["O", 0.655, 0.4485, 0.6828], ["O", 0.9764, 0.0214, 0.9566], ["Al", 0.054, 0.0911, 0.6868], ["O", 0.687, 0.4048, 0.8632], ["N", 0.5433, 0.2895, 0.7291], ["O", 0.5103, 0.9235, 0.6743], ["Al", 0.1319, 0.9988, 0.7483], ["O", 0.8656, 0.2839, 0.8115], ["Si", 0.9211, 0.6916, 0.9254], ["O", 0.4963, 0.9112, 0.8686], ["O", 0.1843, 0.7452, 0.6847], ["O", 0.6308, 0.6735, 0.9152], ["Al", 0.6125, 0.8039, 0.9277], ["O", 0.3433, 0.0161, 0.6722], ["Al", 0.6283, 0.545, 0.936], ["Si", 0.6537, 0.321, 0.7014], ["Al", 0.829, 0.0342, 0.944], ["Al", 0.1744, 0.6552, 0.6538], ["O", 0.3884, 0.6934, 0.7245], ["Al", 0.2781, 0.8981, 0.7025], ["Si", 0.3028, 0.2857, 0.6462], ["O", 0.3627, 0.463, 0.8919], ["O", 0.8149, 0.8065, 0.8171], ["Si", 0.4406, 0.5985, 0.7078], ["O", 0.4017, 0.9323, 0.7317], ["O", 0.5429, 0.3759, 0.9185], ["O", 0.3429, 0.702, 0.6348], ["O", 0.3018, 0.4447, 0.7032], ["O", 0.5108, 0.6709, 0.6784], ["O", 0.2887, 0.6471, 0.8782], ["O", 0.1446, 0.2962, 0.9616], ["Al", 0.9405, 0.7591, 0.8238], ["O", 0.9174, 0.6153, 0.8013], ["O", 0.2958, 0.936, 0.925], ["Si", 0.4226, 0.8109, 0.7477], ["O", 0.1716, 0.4906, 0.9219], ["O", 0.0569, 0.0711, 0.7743], ["O", 0.626, 0.1638, 0.9019], ["O", 0.0189, 0.8493, 0.91], ["O", 0.707, 0.4273, 0.6284], ["O", 0.4341, 0.2556, 0.8725], ["Si", 0.3936, 0.8989, 0.9451], ["Si", 0.4817, 0.5433, 0.8022], ["N", 0.2814, 0.7555, 0.9657], ["O", 0.3257, 0.1202, 0.7689], ["Si", 0.9199, 0.0494, 0.7515], ["O", 0.5905, 0.6923, 0.7891], ["O", 0.9547, 0.9878, 0.6272], ["O", 0.7511, 0.5925, 0.7523], ["O", 0.5126, 0.074, 0.6288], ["O", 0.248, 0.2125, 0.8114], ["O", 0.8201, 0.7587, 0.707], ["O", 0.1601, 0.8199, 0.6315], ["O", 0.5392, 0.5733, 0.7284], ["O", 0.023, 0.0575, 0.7251], ["O", 0.0236, 0.4765, 0.9632], ["Si", 0.5018, 0.054, 0.6624], ["Al", 0.4562, 0.1141, 0.7458], ["O", 0.2349, 0.0037, 0.7218], ["Si", 0.339, 0.794, 0.862], ["N", 0.8401, 0.1451, 0.7524], ["Al", 0.6057, 0.0037, 0.896], ["O", 0.8588, 0.1869, 0.9623], ["O", 0.5033, 0.2519, 0.8137], ["N", 0.8078, 0.8759, 0.7598], ["Al", 0.5665, 0.4509, 0.7442], ["O", 0.0507, 0.9289, 0.673], ["O", 0.9126, 0.4557, 0.7637], ["O", 0.4799, 0.8533, 0.9234]]}, "definitions": "The barrier for holes is the channel's valence edge less the insulator's, and that for electrons is the insulator's conduction edge less the channel's. By our own rule, the glass's valence edge passes over one filled level for every 20 anions, which in oxides usually puts it 0.2 to 0.7 eV under the highest, and with nitrogen can put it further. Its conduction edge passes over up to as many empty levels that are spread over fewer than ten atoms.", "run_times": ["r²SCAN and HSE06 on the channel's crystal (4 atoms): 11 s on 16 vCPUs (Intel Xeon).", "melt, quench and vibrations of the glass with PET-MAD, 6 runs (123 atoms): 2,632 to 2,763 s each on 4 vCPUs (AMD EPYC).", "r²SCAN relaxation of the glass in the DFT code, 6 runs (123 atoms): 181 to 323 s each on 16 vCPUs (AMD EPYC, Intel Xeon).", "levels of the glass in the DFT code, once with HSE06 and twice with dielectric-dependent PBE0, 6 runs (123 atoms): 155 to 327 s each on 16 vCPUs (AMD EPYC).", "melt and quench of the insulator on the channel with PET-MAD, 10 runs (305 atoms): 1,427 to 2,231 s each on 16 vCPUs (AMD EPYC).", "r²SCAN relaxation of the stack in the DFT code, 10 runs (395 atoms): 402 to 655 s each on 16 vCPUs (AMD EPYC, Intel Xeon)."]}